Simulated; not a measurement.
{"series": "Ions by the loss of PF3 from Fe(PF3)ₙ, in the gas", "what_changes": "the number of PF3 ligands, n", "about": "These values are gathered from the members' own records, and the series may have further members that aren't given here. A pair of members is compared in the methods that have both. The methods disagree on it if two put it in opposite orders, each by more than any stated margin, and it's otherwise too close to tell if one is within that margin. Signs are counted likewise. A percentage is null where the mean size is within the margin. Agreement between methods doesn't show that they're right.", "quantities": [{"quantity": "the threshold at 0 K of dissociative attachment, with the electron on what is lost, in eV", "methods_and_checks": ["A threshold is the least energy that an electron has to bring for the parts at rest, with no barrier or resonance calculated, and a negative one means that the step gives out energy. Single points in PySCF, in a triple-zeta basis with diffuse functions (quadruple zeta for CCSD(T)), on ωB97X-D3(BJ) structures, with a shared spin–orbit shift and, unless the value is vertical, zero-point energy. A member may never have been made. Each ion has the lowest form that any start reached. Other isomers weren't searched for, and may lie lower. Thresholds of attachment aren't checked against measurements."], "members": [{"member": "e⁻ + Fe(PF3) → Fe + PF3⁻", "note": "The methods disagree on the form of Fe(PF3): another is lower in ωB97M-V, by up to 0.23 eV. The methods disagree on the spin of Fe(PF3): the triplet is lower in ωB97M-V, by up to 0.07 eV. The relaxed Fe(PF3) is taken as the quintet in every method.", "PBE0-D3(BJ)": 0.48, "r²SCAN-D4": 0.96, "B2GP-PLYP-D3(BJ)": 0.43, "CCSD(T)": 0.29}, {"member": "e⁻ + Fe(PF3)2 → Fe(PF3) + PF3⁻", "note": "The methods disagree on the form of Fe(PF3): another is lower in ωB97M-V, by up to 0.23 eV. The methods disagree on the spin of Fe(PF3): the triplet is lower in ωB97M-V, by up to 0.07 eV. The relaxed Fe(PF3) is taken as the quintet in every method. Its own record has more doubts.", "PBE0-D3(BJ)": 1.24, "r²SCAN-D4": 1.64, "B2GP-PLYP-D3(BJ)": 1.34}, {"member": "e⁻ + Fe(PF3)3 → Fe(PF3)2 + PF3⁻", "note": "In the reference determinant of B2GP-PLYP-D3(BJ), Fe(PF3)3 is a mixture of spins (⟨S²⟩ is 2.69, against 2.00 for a pure triplet), which makes B2GP-PLYP-D3(BJ) less sure. In the reference determinant of B2GP-PLYP-D3(BJ), Fe(PF3)2 is a mixture of spins (⟨S²⟩ is 2.62, against 2.00 for a pure triplet), which makes B2GP-PLYP-D3(BJ) less sure.", "ωB97M-V": 1.85, "PBE0-D3(BJ)": 1.85, "r²SCAN-D4": 2.01, "B2GP-PLYP-D3(BJ)": 2.08}]}, {"quantity": "the threshold at 0 K of dissociative ionisation, in eV", "methods_and_checks": ["A threshold is the least energy that an electron has to bring for the parts at rest, with no barrier or resonance calculated, and a negative one means that the step gives out energy. Single points in PySCF, in a triple-zeta basis with diffuse functions (quadruple zeta for CCSD(T)), on ωB97X-D3(BJ) structures, with a shared spin–orbit shift and, unless the value is vertical, zero-point energy. A member may never have been made. Each ion has the lowest form that any start reached. Other isomers weren't searched for, and may lie lower. The check that follows covers only the members that are marked as within it. On 16 measured thresholds of dissociative ionisation (of halomethanes, three hydrides and three carbonyls), ωB97M-V is off by a mean of 0.25 eV (2.1%), which passes the limit of 3% that was set beforehand, as do its trends."], "members": [{"member": "e⁻ + Fe(PF3) → Fe⁺ + PF3 + 2 e⁻", "note": "The methods disagree on the form of Fe(PF3): another is lower in ωB97M-V, by up to 0.23 eV. The methods disagree on the spin of Fe(PF3): the triplet is lower in ωB97M-V, by up to 0.07 eV. The relaxed Fe(PF3) is taken as the quintet in every method. Its own record has more doubts.", "ωB97M-V": 7.84, "PBE0-D3(BJ)": 7.94, "r²SCAN-D4": 8.53, "B2GP-PLYP-D3(BJ)": 7.89, "CCSD(T)": 7.72}, {"member": "e⁻ + Fe(PF3)2 → Fe(PF3)⁺ + PF3 + 2 e⁻", "note": "In the reference determinant of B2GP-PLYP-D3(BJ), Fe(PF3)2 is a mixture of spins (⟨S²⟩ is 2.62, against 2.00 for a pure triplet), which makes B2GP-PLYP-D3(BJ) less sure.", "ωB97M-V": 7.35, "PBE0-D3(BJ)": 7.62, "r²SCAN-D4": 8.33, "B2GP-PLYP-D3(BJ)": 7.52}, {"member": "e⁻ + Fe(PF3)3 → Fe(PF3)2⁺ + PF3 + 2 e⁻", "note": "In the reference determinant of B2GP-PLYP-D3(BJ), Fe(PF3)3 is a mixture of spins (⟨S²⟩ is 2.69, against 2.00 for a pure triplet), which makes B2GP-PLYP-D3(BJ) less sure.", "ωB97M-V": 7.6, "PBE0-D3(BJ)": 7.81, "r²SCAN-D4": 8.55, "B2GP-PLYP-D3(BJ)": 7.85}], "agreement": {"margin": 0.05, "all methods": {"on_each_member's_sign": {"agree": 3, "disagree": 0}, "on_each_pair's_order": {"agree": 2, "disagree": 0, "too_close_to_tell": 1}}, "PBE0-D3(BJ) against ωB97M-V": {"on_each_member's_sign": {"agree": 3, "disagree": 0}, "on_each_pair's_order": {"agree": 3, "disagree": 0}, "mean_difference": 0.193, "mean_absolute_difference_as_percent_of_the_mean_size": 2.5, "mean_absolute_difference_in_changes_between_members_as_percent_of_their_mean_size": 34.7}, "r²SCAN-D4 against ωB97M-V": {"on_each_member's_sign": {"agree": 3, "disagree": 0}, "on_each_pair's_order": {"agree": 2, "disagree": 0, "too_close_to_tell": 1}, "mean_difference": 0.873, "mean_absolute_difference_as_percent_of_the_mean_size": 11.5, "mean_absolute_difference_in_changes_between_members_as_percent_of_their_mean_size": 59.2}, "B2GP-PLYP-D3(BJ) against ωB97M-V": {"on_each_member's_sign": {"agree": 3, "disagree": 0}, "on_each_pair's_order": {"agree": 2, "disagree": 0, "too_close_to_tell": 1}, "mean_difference": 0.157, "mean_absolute_difference_as_percent_of_the_mean_size": 2.1, "mean_absolute_difference_in_changes_between_members_as_percent_of_their_mean_size": 40.8}}}, {"quantity": "the threshold at 0 K of dissociative attachment, with the electron on what remains, in eV", "methods_and_checks": ["A threshold is the least energy that an electron has to bring for the parts at rest, with no barrier or resonance calculated, and a negative one means that the step gives out energy. Single points in PySCF, in a triple-zeta basis with diffuse functions (quadruple zeta for CCSD(T)), on ωB97X-D3(BJ) structures, with a shared spin–orbit shift and, unless the value is vertical, zero-point energy. A member may never have been made. Each ion has the lowest form that any start reached. Other isomers weren't searched for, and may lie lower. Thresholds of attachment aren't checked against measurements."], "members": [{"member": "e⁻ + Fe(PF3) → Fe⁻ + PF3", "note": "The methods disagree on the form of Fe(PF3): another is lower in ωB97M-V, by up to 0.23 eV. The methods disagree on the spin of Fe(PF3): the triplet is lower in ωB97M-V, by up to 0.07 eV. The relaxed Fe(PF3) is taken as the quintet in every method.", "PBE0-D3(BJ)": 0.04, "r²SCAN-D4": 0.33, "B2GP-PLYP-D3(BJ)": 0.03, "CCSD(T)": -0.08}, {"member": "e⁻ + Fe(PF3)2 → Fe(PF3)⁻ + PF3", "note": "In the reference determinant of B2GP-PLYP-D3(BJ), Fe(PF3)2 is a mixture of spins (⟨S²⟩ is 2.62, against 2.00 for a pure triplet), which makes B2GP-PLYP-D3(BJ) less sure. In the reference determinant of B2GP-PLYP-D3(BJ), Fe(PF3)⁻ is a mixture of spins (⟨S²⟩ is 4.43, against 3.75 for a pure quartet), which makes B2GP-PLYP-D3(BJ) less sure.", "ωB97M-V": -0.02, "PBE0-D3(BJ)": 0.12, "r²SCAN-D4": 0.45, "B2GP-PLYP-D3(BJ)": 0.14}, {"member": "e⁻ + Fe(PF3)3 → Fe(PF3)2⁻ + PF3", "note": "In the reference determinant of B2GP-PLYP-D3(BJ), Fe(PF3)3 is a mixture of spins (⟨S²⟩ is 2.69, against 2.00 for a pure triplet), which makes B2GP-PLYP-D3(BJ) less sure. In the reference determinant of B2GP-PLYP-D3(BJ), Fe(PF3)2⁻ is a mixture of spins (⟨S²⟩ is 4.76, against 3.75 for a pure quartet), which makes B2GP-PLYP-D3(BJ) less sure.", "ωB97M-V": 0.07, "PBE0-D3(BJ)": 0.01, "r²SCAN-D4": 0.08, "B2GP-PLYP-D3(BJ)": 0.51}]}]}